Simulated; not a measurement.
{"series": "Wet etching of GeH(GeH₃)₂–H, with 2 further water molecules", "what_changes": "the etchant", "about": "These values are gathered from the members' own records, and the series may have further members that aren't given here. A pair of members is compared in the methods that have both. The methods disagree on it if two put it in opposite orders, each by more than any stated margin, and it's otherwise too close to tell if one is within that margin. Signs are counted likewise. A percentage is null where the mean size is within the margin. Agreement between methods doesn't show that they're right.", "quantities": [{"quantity": "the free-energy barrier at 25 °C, in kJ/mol, as the largest rise from the separate reactants, their complex or an intermediate", "methods_and_checks": ["Each cluster is a free molecule, whose name gives the bond that breaks after a dash, or as atoms 1 and 2 of its SMILES, and one step's rate isn't a film's etch rate. The functionals' values are def2-TZVPD single points by PySCF 2.15.1, in SMD water unless another continuum is named, on B3LYP-D4's structures, which a learned potential proposed, and with B3LYP-D4's vibrations. Any CCSD(T) is Psi4 1.11's DLPNO, with MP2's correction to the basis limit and ωB97M-V's solvation. The separate reactants are the cluster alone, and the etchant with its waters, each at 1 mol/L but for water, which is pure. Every method's barrier is along the path whose top is the lowest found by ωB97M-V, though it may start from a minimum beside that path, and every method's highest free energy is on that same path, which needn't be the lowest by the other methods. These calculations missed their check against measurements. ωB97M-V's barriers are 13 kJ/mol (17%) off on average for molecules in water, and order 49 of 53 clearly different pairs rightly, but its differences are about as far off as the measured ones are large. Against films' etch rates it's 27 kJ/mol (30%) off for Si, Ge and their compounds, and 44 (54%) too low for metals' oxides. It orders only 24 of 35 clear pairs of films rightly, and wrongly makes nitride faster than silica in dilute HF, and Ge slower than Si in H₂O₂.", {"for": ["OH⁻"], "about": "Water's own path also runs in such a bath, so a barrier above water's doesn't mean that this etchant slows the step."}, {"for": ["H₂O₂, as an oxidant", "HO₂⁻, as an oxidant"], "about": "In our oxidations by peroxides, ωB97M-V is on average 14 kJ/mol (about 12% of the barrier) above CCSD(T) at 100 highest saddles whose O–O is over 1.7 Å, by up to 49, but on average level with it at 292 shorter ones. So a barrier with a long O–O is probably too high, and its choice between two mechanisms with unlike O–O lengths is unreliable."}, {"for": ["H₂O₂, as an oxidant", "HO₂⁻, as an oxidant"], "about": "The products' complex is the lowest oxidised form that was found, which may lie further steps beyond the last saddle."}], "members": [{"member": "water", "note": "Direct.", "ωB97M-V": 214.8, "PBE0-D3(BJ)": 209.8, "r²SCAN-D4": 203.9, "LC-ωPBE-D3(BJ)": 217.1, "ωB97M-V in C-PCM": 262.2}, {"member": "OH⁻", "note": "Associative. Its record lists a doubt.", "ωB97M-V": 111.4, "PBE0-D3(BJ)": 113.7, "r²SCAN-D4": 111.3, "LC-ωPBE-D3(BJ)": 116.7, "ωB97M-V in C-PCM": 111.9}, {"member": "HF", "note": "Direct.", "ωB97M-V": 153.7, "PBE0-D3(BJ)": 147.2, "r²SCAN-D4": 136.1, "LC-ωPBE-D3(BJ)": 156.5, "ωB97M-V in C-PCM": 174.6}, {"member": "F⁻", "note": "Direct.", "ωB97M-V": 165.4, "PBE0-D3(BJ)": 159.8, "r²SCAN-D4": 147.8, "LC-ωPBE-D3(BJ)": 172.0, "ωB97M-V in C-PCM": 169.6}, {"member": "HF₂⁻", "note": "Direct.", "ωB97M-V": 142.5, "PBE0-D3(BJ)": 141.1, "r²SCAN-D4": 128.5, "LC-ωPBE-D3(BJ)": 149.2, "ωB97M-V in C-PCM": 151.2}, {"member": "H₂O₂, as an oxidant", "note": "Oxidation in one step. Its record lists a doubt.", "ωB97M-V": 166.6, "PBE0-D3(BJ)": 129.7, "r²SCAN-D4": 91.4, "LC-ωPBE-D3(BJ)": 190.7, "ωB97M-V in C-PCM": 175.2}, {"member": "HO₂⁻, as an oxidant", "note": "Oxidation in one step. Its record lists a doubt.", "ωB97M-V": 140.9, "PBE0-D3(BJ)": 115.0, "r²SCAN-D4": 83.2, "LC-ωPBE-D3(BJ)": 165.1, "ωB97M-V in C-PCM": 146.5}], "agreement": {"margin": 4.0, "all methods": {"on_each_member's_sign": {"agree": 7, "disagree": 0}, "on_each_pair's_order": {"agree": 13, "disagree": 8}}, "PBE0-D3(BJ) against ωB97M-V": {"on_each_member's_sign": {"agree": 7, "disagree": 0}, "on_each_pair's_order": {"agree": 16, "disagree": 2, "too_close_to_tell": 3}, "mean_difference": -11.3, "mean_absolute_difference_as_percent_of_the_mean_size": 7.6, "mean_absolute_difference_in_changes_between_members_as_percent_of_their_mean_size": 43.7}, "r²SCAN-D4 against ωB97M-V": {"on_each_member's_sign": {"agree": 7, "disagree": 0}, "on_each_pair's_order": {"agree": 15, "disagree": 4, "too_close_to_tell": 2}, "mean_difference": -27.6, "mean_absolute_difference_as_percent_of_the_mean_size": 17.6, "mean_absolute_difference_in_changes_between_members_as_percent_of_their_mean_size": 83.9}, "LC-ωPBE-D3(BJ) against ωB97M-V": {"on_each_member's_sign": {"agree": 7, "disagree": 0}, "on_each_pair's_order": {"agree": 18, "disagree": 1, "too_close_to_tell": 2}, "mean_difference": 10.3, "mean_absolute_difference_as_percent_of_the_mean_size": 6.6, "mean_absolute_difference_in_changes_between_members_as_percent_of_their_mean_size": 28.5}, "ωB97M-V in C-PCM against ωB97M-V": {"on_each_member's_sign": {"agree": 7, "disagree": 0}, "on_each_pair's_order": {"agree": 17, "disagree": 1, "too_close_to_tell": 3}, "mean_difference": 13.7, "mean_absolute_difference_as_percent_of_the_mean_size": 8.8, "mean_absolute_difference_in_changes_between_members_as_percent_of_their_mean_size": 46.1}}}, {"quantity": "the path's highest free energy above the separate reactants at 25 °C, in kJ/mol", "methods_and_checks": ["Each cluster is a free molecule, whose name gives the bond that breaks after a dash, or as atoms 1 and 2 of its SMILES, and one step's rate isn't a film's etch rate. The functionals' values are def2-TZVPD single points by PySCF 2.15.1, in SMD water unless another continuum is named, on B3LYP-D4's structures, which a learned potential proposed, and with B3LYP-D4's vibrations. Any CCSD(T) is Psi4 1.11's DLPNO, with MP2's correction to the basis limit and ωB97M-V's solvation. The separate reactants are the cluster alone, and the etchant with its waters, each at 1 mol/L but for water, which is pure. Every method's barrier is along the path whose top is the lowest found by ωB97M-V, though it may start from a minimum beside that path, and every method's highest free energy is on that same path, which needn't be the lowest by the other methods. These calculations missed their check against measurements. ωB97M-V's barriers are 13 kJ/mol (17%) off on average for molecules in water, and order 49 of 53 clearly different pairs rightly, but its differences are about as far off as the measured ones are large. Against films' etch rates it's 27 kJ/mol (30%) off for Si, Ge and their compounds, and 44 (54%) too low for metals' oxides. It orders only 24 of 35 clear pairs of films rightly, and wrongly makes nitride faster than silica in dilute HF, and Ge slower than Si in H₂O₂.", {"for": ["OH⁻"], "about": "Water's own path also runs in such a bath, so a barrier above water's doesn't mean that this etchant slows the step."}, {"for": ["H₂O₂, as an oxidant", "HO₂⁻, as an oxidant"], "about": "In our oxidations by peroxides, ωB97M-V is on average 14 kJ/mol (about 12% of the barrier) above CCSD(T) at 100 highest saddles whose O–O is over 1.7 Å, by up to 49, but on average level with it at 292 shorter ones. So a barrier with a long O–O is probably too high, and its choice between two mechanisms with unlike O–O lengths is unreliable."}, {"for": ["H₂O₂, as an oxidant", "HO₂⁻, as an oxidant"], "about": "The products' complex is the lowest oxidised form that was found, which may lie further steps beyond the last saddle."}], "members": [{"member": "water", "ωB97M-V": 214.8, "PBE0-D3(BJ)": 209.8, "r²SCAN-D4": 203.9, "LC-ωPBE-D3(BJ)": 217.1, "ωB97M-V in C-PCM": 262.2}, {"member": "OH⁻", "ωB97M-V": 111.4, "PBE0-D3(BJ)": 113.7, "r²SCAN-D4": 111.3, "LC-ωPBE-D3(BJ)": 116.7, "ωB97M-V in C-PCM": 111.9}, {"member": "HF", "ωB97M-V": 153.7, "PBE0-D3(BJ)": 147.2, "r²SCAN-D4": 136.1, "LC-ωPBE-D3(BJ)": 156.5, "ωB97M-V in C-PCM": 174.6}, {"member": "F⁻", "ωB97M-V": 165.4, "PBE0-D3(BJ)": 159.8, "r²SCAN-D4": 147.8, "LC-ωPBE-D3(BJ)": 172.0, "ωB97M-V in C-PCM": 169.6}, {"member": "HF₂⁻", "ωB97M-V": 142.5, "PBE0-D3(BJ)": 141.1, "r²SCAN-D4": 128.5, "LC-ωPBE-D3(BJ)": 149.2, "ωB97M-V in C-PCM": 151.2}, {"member": "H₂O₂, as an oxidant", "ωB97M-V": 166.6, "PBE0-D3(BJ)": 129.7, "r²SCAN-D4": 91.4, "LC-ωPBE-D3(BJ)": 190.7, "ωB97M-V in C-PCM": 175.2}, {"member": "HO₂⁻, as an oxidant", "ωB97M-V": 140.9, "PBE0-D3(BJ)": 115.0, "r²SCAN-D4": 83.2, "LC-ωPBE-D3(BJ)": 165.1, "ωB97M-V in C-PCM": 146.5}], "agreement": {"margin": 4.0, "all methods": {"on_each_member's_sign": {"agree": 7, "disagree": 0}, "on_each_pair's_order": {"agree": 13, "disagree": 8}}, "PBE0-D3(BJ) against ωB97M-V": {"on_each_member's_sign": {"agree": 7, "disagree": 0}, "on_each_pair's_order": {"agree": 16, "disagree": 2, "too_close_to_tell": 3}, "mean_difference": -11.3, "mean_absolute_difference_as_percent_of_the_mean_size": 7.6, "mean_absolute_difference_in_changes_between_members_as_percent_of_their_mean_size": 43.7}, "r²SCAN-D4 against ωB97M-V": {"on_each_member's_sign": {"agree": 7, "disagree": 0}, "on_each_pair's_order": {"agree": 15, "disagree": 4, "too_close_to_tell": 2}, "mean_difference": -27.6, "mean_absolute_difference_as_percent_of_the_mean_size": 17.6, "mean_absolute_difference_in_changes_between_members_as_percent_of_their_mean_size": 83.9}, "LC-ωPBE-D3(BJ) against ωB97M-V": {"on_each_member's_sign": {"agree": 7, "disagree": 0}, "on_each_pair's_order": {"agree": 18, "disagree": 1, "too_close_to_tell": 2}, "mean_difference": 10.3, "mean_absolute_difference_as_percent_of_the_mean_size": 6.6, "mean_absolute_difference_in_changes_between_members_as_percent_of_their_mean_size": 28.5}, "ωB97M-V in C-PCM against ωB97M-V": {"on_each_member's_sign": {"agree": 7, "disagree": 0}, "on_each_pair's_order": {"agree": 17, "disagree": 1, "too_close_to_tell": 3}, "mean_difference": 13.7, "mean_absolute_difference_as_percent_of_the_mean_size": 8.8, "mean_absolute_difference_in_changes_between_members_as_percent_of_their_mean_size": 46.1}}}, {"quantity": "the free energy of the whole reaction with the neutral reagent, between separate molecules with no explicit water at 25 °C, in kJ/mol", "methods_and_checks": ["Each cluster is a free molecule, whose name gives the bond that breaks after a dash, or as atoms 1 and 2 of its SMILES, and one step's rate isn't a film's etch rate. The functionals' values are def2-TZVPD single points by PySCF 2.15.1, in SMD water unless another continuum is named, on B3LYP-D4's structures, which a learned potential proposed, and with B3LYP-D4's vibrations. Any CCSD(T) is Psi4 1.11's DLPNO, with MP2's correction to the basis limit and ωB97M-V's solvation. The separate reactants are the cluster alone, and the etchant with its waters, each at 1 mol/L but for water, which is pure.", "Against eight measured equilibria, ωB97M-V's net reactions are 28 kJ/mol (109%) too favourable for the four in which HF replaces a borate's OH, and 6 (47%) off on average for the rest.", {"for": ["HF"], "about": "Against the NBS tables (Wagman et al., J. Phys. Chem. Ref. Data 11, Suppl. 2, 1982), ωB97M-V in SMD hydrates a lone HF 14 kJ/mol (43%) too weakly, and a water 4 kJ/mol (16%) too strongly, which by itself makes the side with HF too high."}], "members": [{"member": "water", "ωB97M-V": 6.4, "PBE0-D3(BJ)": 11.6, "r²SCAN-D4": 1.1, "LC-ωPBE-D3(BJ)": 10.6, "CCSD(T)": 9.6, "ωB97M-V in C-PCM": 5.1}, {"member": "HF", "ωB97M-V": -27.2, "PBE0-D3(BJ)": -18.7, "r²SCAN-D4": -31.8, "LC-ωPBE-D3(BJ)": -21.8, "CCSD(T)": -19.0, "ωB97M-V in C-PCM": -24.4}, {"member": "H₂O₂, as an oxidant", "ωB97M-V": -351.1, "PBE0-D3(BJ)": -346.7, "r²SCAN-D4": -348.1, "LC-ωPBE-D3(BJ)": -351.4, "CCSD(T)": -360.8, "ωB97M-V in C-PCM": -342.4}], "agreement": {"margin": 4.0, "all methods": {"on_each_member's_sign": {"agree": 2, "disagree": 0, "too_close_to_tell": 1}, "on_each_pair's_order": {"agree": 3, "disagree": 0}}, "PBE0-D3(BJ) against ωB97M-V": {"on_each_member's_sign": {"agree": 3, "disagree": 0}, "on_each_pair's_order": {"agree": 3, "disagree": 0}, "mean_difference": 6.03, "mean_absolute_difference_as_percent_of_the_mean_size": 4.7, "mean_absolute_difference_in_changes_between_members_as_percent_of_their_mean_size": 1.1}, "r²SCAN-D4 against ωB97M-V": {"on_each_member's_sign": {"agree": 2, "disagree": 0, "too_close_to_tell": 1}, "on_each_pair's_order": {"agree": 3, "disagree": 0}, "mean_difference": -2.3, "mean_absolute_difference_as_percent_of_the_mean_size": 3.4, "mean_absolute_difference_in_changes_between_members_as_percent_of_their_mean_size": 2.3}, "LC-ωPBE-D3(BJ) against ωB97M-V": {"on_each_member's_sign": {"agree": 3, "disagree": 0}, "on_each_pair's_order": {"agree": 3, "disagree": 0}, "mean_difference": 3.1, "mean_absolute_difference_as_percent_of_the_mean_size": 2.6, "mean_absolute_difference_in_changes_between_members_as_percent_of_their_mean_size": 1.6}, "CCSD(T) against ωB97M-V": {"on_each_member's_sign": {"agree": 3, "disagree": 0}, "on_each_pair's_order": {"agree": 3, "disagree": 0}, "mean_difference": 0.567, "mean_absolute_difference_as_percent_of_the_mean_size": 5.5, "mean_absolute_difference_in_changes_between_members_as_percent_of_their_mean_size": 5.0}, "ωB97M-V in C-PCM against ωB97M-V": {"on_each_member's_sign": {"agree": 3, "disagree": 0}, "on_each_pair's_order": {"agree": 3, "disagree": 0}, "mean_difference": 3.4, "mean_absolute_difference_as_percent_of_the_mean_size": 3.3, "mean_absolute_difference_in_changes_between_members_as_percent_of_their_mean_size": 2.8}}}]}